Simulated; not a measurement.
{"formula": "La2CoCu3As4", "space_group": "P-4m2", "property": "relaxed structure and formation energy", "method": {"name": "r²SCAN", "program": "dft", "known_error": "On magnetic metals in our tests, it missed measured formation enthalpies by 0.08 eV per atom and volumes by 2% on average. Its competing phases and elements may have used any of our builds. Put on one zero, their energies agreed within 0.13 meV per atom in nine of ten, but about one magnetic run in fifty ended in another state."}, "notes": ["A learned potential took the relaxation's first steps, and DFT finished it. No distortion of lower symmetry was looked for, except any that an order of spins or orbitals brings, so the crystal may be unstable against one.", "The hull is built from a list of measured and predicted phases of these elements, in the same method. Most of those were relaxed by a learned potential and then loosely by DFT, which in a few left the potential's cell as it was.", "In our tests the cohesive energies of 22 transition metals missed by 0.4 eV per atom on average, and a compound carries its elements' errors in proportion.", "The states at the Fermi level are averaged over about 0.1 eV.", "A label such as Cu1 counts that element's sites, in the structure's order.", "Our list of phases has no other structure of this formula, so none was compared.", "r²SCAN puts the magnetic metals Cr, Fe and Co too low in energy beside many of their compounds, so one that has been made can seem unstable, most of all where that element is among its competing phases. In our tests, the formation energies of CoSb, Co₂P, Zr₂Co, HfCo₂, FeGe, FeSi and Cr₃Si lay about 0.1 to 0.2 eV per atom above measured ones, but those of Pt's alloys with Cr or Fe (CrPt₃, FePt, FePt₃ and Fe₃Pt) lay about as far below.", "r²SCAN can give a metal moments that are too large, or that the real one lacks, and can choose the wrong order."], "caution": "Some of these results are doubtful; see the notes after them.", "structure": {"cell": {"a": 4.305, "c": 9.776}, "sites": [["La", "2g", 0, 0.5, 0.2445], ["Co", "1a", 0, 0, 0], ["Cu", "1b", 0.5, 0.5, 0], ["Cu", "2g", 0, 0.5, 0.6244], ["As", "1c", 0.5, 0.5, 0.5], ["As", "1d", 0, 0, 0.5], ["As", "2g", 0, 0.5, 0.8712]], "relaxed_in": "r²SCAN", "before_relaxation": {"source": "a calculated one from the Alexandria database", "space_group": "P-4m2", "cell": {"a": 4.309, "c": 9.819}, "sites": [["La", "2g", 0, 0.5, 0.2408], ["Co", "1a", 0, 0, 0], ["Cu", "1b", 0.5, 0.5, 0], ["Cu", "2g", 0, 0.5, 0.6279], ["As", "1c", 0.5, 0.5, 0.5], ["As", "1d", 0, 0, 0.5], ["As", "2g", 0, 0.5, 0.8758]]}}, "values": {"formation_energy_eV_per_atom": -0.705, "energy_above_hull_meV_per_atom": 114, "cohesive_energy_eV_per_atom": 4.28, "band_gap_eV": 0.0, "states_at_fermi_level_per_eV_per_atom": 0.36, "unenhanced_sommerfeld_coefficient_mJ_per_K2_per_mol_of_atoms": 0.84, "density_g_per_cm3": 7.58, "volume_Å3_per_atom": 18.12, "magnetic_order": "antiferromagnetic", "kind_of_order_is_decided_in_this_method": true, "net_moment_μB_per_formula_unit": 0.0, "dimensions_of_bonding": 3, "is_polar": false, "nearest_neighbours_Å": {"Cu–As": 2.41, "Co–As": 2.49, "La–Co": 3.22}, "neighbours": {"La": "2 Co at 3.22 Å, 6 Cu (2 at 3.22 and 4 at 3.30 Å) and 8 As (4 at 3.25 and 4 at 3.30 Å) [1 more As at 3.65 Å]", "Co": "4 As at 2.49 Å, 4 Cu at 3.04 Å and 4 La at 3.22 Å [CoAs₄ tetrahedron, angles 105 to 119°]", "Cu1": "4 As at 2.49 Å, 4 Co at 3.04 Å and 4 La at 3.22 Å [CuAs₄ tetrahedron, angles 105 to 119°]", "Cu2": "5 As (1 at 2.41 and 4 at 2.47 Å) and 4 La at 3.30 Å [distorted CuAs₅ square pyramid]", "As1 and As2": "4 Cu at 2.47 Å and 4 La at 3.30 Å", "As3": "3 Cu (1 at 2.41 and 2 at 2.49 Å), 2 Co at 2.49 Å and 4 La at 3.25 Å"}, "shortest_distances_of_other_pairs_Å": {"Cu–Cu": 3.9}, "lowest_mixture_of_other_formulas": [{"formula": "LaAs", "space_group": "Fm-3m", "share_of_atoms": 0.4, "formation_energy_eV_per_atom": -1.838, "structure_is_from": "the Materials Project"}, {"formula": "CoAs2", "space_group": "P2_1/c", "share_of_atoms": 0.3, "formation_energy_eV_per_atom": -0.277, "structure_is_from": "the Materials Project"}, {"formula": "Cu", "share_of_atoms": 0.3}], "energy_above_that_mixture_meV_per_atom": 114}, "notes_on_the_results": {"notes": ["Through its 8 As, La shares faces with 4 La and 5 Cu, edges with 4 La, 2 Co and 2 Cu, and corners with 4 La, 4 Co and 8 Cu. Through its 4 As, Co shares edges with 4 La and 4 Cu, and corners with 8 La, 4 Co (Co–As–Co 119°) and 4 Cu. Through its 4 As, Cu1 shares edges with 4 La and 4 Co, and corners with 8 La and 8 Cu (Cu–As–Cu 119 to 120°). Through its 5 As, Cu2 shares faces with 5 La, edges with 4 Cu, and corners with 4 La, 2 Co and 6 Cu (Cu–As–Cu 120 to 121°).", "The formation energy is relative to double hcp La, ferromagnetic fcc Co (lower in r²SCAN than its usual form), fcc Cu and black As (not its usual form).", "In its magnetic order, a distortion shifts atoms by up to 0.01 Å, which is averaged out in the structure that is given."]}, "run_times": {"relaxation_and_ground_state": ["The learned potential PET-OMat, first guess at the structure, which DFT may not use (10 atoms): 12 s on 4 vCPUs (AMD EPYC).", "r²SCAN single point, 6 runs (10 atoms): from 11 s (64 k-points, spin-polarised) to 51 s (200 k-points, spin-polarised, light settings) on 4 vCPUs, summing to 3.1 min.", "r²SCAN single point, 10 runs (spin-polarised): from 12 s (20 atoms, 128 k-points, light settings) to 2.5 min (20 atoms, 256 k-points) on 16 vCPUs, summing to 8.8 min.", "r²SCAN relaxation, 3 runs (spin-polarised): from 16 s (10 atoms, 216 k-points, 5 steps) to 1.9 min (20 atoms, 135 k-points, 4 steps) on 16 vCPUs, summing to 3.0 min.", "r²SCAN single point with band energies (20 atoms, 256 k-points, bands at 113 k-points, spin-polarised): 4.2 min on 16 vCPUs (Intel Xeon).", "Together these used 4.5 vCPU-hours."]}}